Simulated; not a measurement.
{"material": "ZnO with Cd on 4.17% of the cation sites, stress-free", "wanted": "its permittivity, stiffness and piezoelectric constants", "series": ["ZnO with 2 X on cation sites, in a cell of 48 formula units, stress-free: the element X changes", "Wurtzites with 2 Cd on cation sites, in a cell of 48 formula units, stress-free: the host changes", "ZnO with n Cd on cation sites, in a cell of 48 formula units, stress-free: the number n changes"], "method": "Plane-wave PAW DFT in our DFT code, at 0 K, in a neutral periodic cell of 48 formula units, Zn46Cd2O48, with a smooth cutoff centred at 570 eV (510 in HSE06). Structures were searched with the learned potential PET-MAD, and relaxed on the forces of r²SCAN+rVV10. The cations are in one fixed quasi-random arrangement. The cell's a and c are relaxed, and it keeps its hexagonal shape. Values in r²SCAN, PBEsol, LDA and HSE06 are each relaxed again in that functional, on its own lattice. Gaps are between the last filled and the first empty level on four k-points that include Γ, after a search for lower electronic states. Optical permittivities and Born charges are by perturbation theory, on k-points that our DFT code refines. The ions' harmonic response, the stiffness and the Berry phases are by finite differences on a shifted 2×2×2 k-mesh, and in HSE06 on those four points.", "definitions": "Permittivities are relative and at fixed strain, stiffnesses are at fixed field, and piezoelectric constants are the proper ones. All are those of one domain, with no part from moving walls, hopping defects or a change of phase. Axis 3 is c, from a cation to the anion that it bonds along c, and the tensors are averaged about it. d33f = e33/C33 and e31f = e31 − e33·C13/C33 are a clamped film's, kt² = e33²/(e33² + ε₀·ε33·C33), and the sound speed is the longitudinal one at open circuit. The effective polar frequency is that at which one vibration with all the Born charges' strength would give the ions' part of the permittivity. The shifts are means along axis 3, for a field or a strain along it, and linearity is tested only there. Coordinations are Hoppe's effective ones.", "known_errors": ["Mean errors of r²SCAN+rVV10 against measurements at room temperature, with marks that were set beforehand: undoped wurtzites' stiffness, 5% on 15 values (mark 10%); undoped wurtzites' piezoelectric constants, 17% on 6 values (mark 20%); undoped wurtzites' static permittivity, 8% on 5 values (mark 15%); d33 in wurtzite alloys other than AlScN, 57% on 4 values (mark 30%), which misses; their gain in d33, 37% on 6 changes with doping (mark 50%); wurtzites' optical permittivity, 12% on 11 values (mark 10%) and 37% on 5 changes with doping (mark 50%), which misses.", "For ZnO and its alloys alone, the sizes were off by these amounts: static permittivity +12 to +18% (2 values); constants e +9 to +43% (3 values); constants d +71 to +122% (2 values); stiffness −19 to +14% (5 values); optical permittivity +13 to +20% (7 values).", "Most alloys' measured values are films' or resonators', and laboratories differ by up to about half, so that error may not all be the method's. Strained films, GaN's piezoelectric constants and hosts other than AlN, GaN and ZnO weren't checked against measurements.", "Against denser k-meshes, in three alloys, the semilocal permittivities, stiffnesses and e33 moved by 0.2% at most, and the shears' e by under 2%.", "In 8 polar cells VASP, along our DFT code's patterns of shifts, differed on average by 12.6% in the ions' part of ε33, 1.2% in e33 and 0.3% in C33.", "In 12 nitride alloys, the standard deviation between two or three quasi-random arrangements was 0 to 8% in e33, 1 to 12% in d33f and 0 to 5% in ε33."], "phases": {"wurtzite": {"static_permittivity_33": {"r²SCAN+rVV10": 9.69, "r²SCAN": 9.81, "PBEsol": 11.12, "LDA": 10.36, "HSE06": 9.15}, "static_permittivity_11": {"r²SCAN+rVV10": 8.88, "r²SCAN": 8.96, "PBEsol": 10.29, "LDA": 9.64, "HSE06": 8.21}, "optical_permittivity_33": {"r²SCAN+rVV10": 4.55, "r²SCAN": 4.49, "PBEsol": 5.5, "LDA": 5.28, "HSE06": 3.82}, "optical_permittivity_11": {"r²SCAN+rVV10": 4.49, "r²SCAN": 4.43, "PBEsol": 5.47, "LDA": 5.24, "HSE06": 3.76}, "e33_C_per_m2": {"r²SCAN+rVV10": 1.34, "r²SCAN": 1.28, "PBEsol": 1.26, "LDA": 1.33, "HSE06": 1.17}, "e31_C_per_m2": {"r²SCAN+rVV10": -0.67, "r²SCAN": -0.64, "PBEsol": -0.65, "LDA": -0.69, "HSE06": -0.57}, "e15_C_per_m2": {"r²SCAN+rVV10": -0.53, "r²SCAN": -0.5, "PBEsol": -0.5, "LDA": -0.54, "HSE06": -0.44}, "d33_pm_per_V": {"r²SCAN+rVV10": 13.5, "r²SCAN": 12.3, "PBEsol": 12.4, "LDA": 12.4, "HSE06": 10.4}, "d31_pm_per_V": {"r²SCAN+rVV10": -6.7, "r²SCAN": -6.1, "PBEsol": -6.2, "LDA": -6.3, "HSE06": -5.0}, "d15_pm_per_V": {"r²SCAN+rVV10": -15.2, "r²SCAN": -13.7, "PBEsol": -14.4, "LDA": -14.8, "HSE06": -10.6}, "d33f_pm_per_V": {"r²SCAN+rVV10": 6.21, "r²SCAN": 5.95, "PBEsol": 5.98, "LDA": 5.74, "HSE06": 5.5}, "e31f_C_per_m2": {"r²SCAN+rVV10": -1.41, "r²SCAN": -1.31, "PBEsol": -1.3, "LDA": -1.4, "HSE06": -1.14}, "thickness_coupling_kt2_percent": {"r²SCAN+rVV10": 8.9, "r²SCAN": 8.1, "PBEsol": 7.1, "LDA": 7.7, "HSE06": 7.4}, "C33_GPa": {"r²SCAN+rVV10": 216, "r²SCAN": 215, "PBEsol": 211, "LDA": 232, "HSE06": 213}, "C11_GPa": {"r²SCAN+rVV10": 206, "r²SCAN": 205, "PBEsol": 198, "LDA": 216, "HSE06": 208}, "C12_GPa": {"r²SCAN+rVV10": 132, "r²SCAN": 127, "PBEsol": 123, "LDA": 137, "HSE06": 120}, "C13_GPa": {"r²SCAN+rVV10": 118, "r²SCAN": 112, "PBEsol": 109, "LDA": 123, "HSE06": 104}, "C44_GPa": {"r²SCAN+rVV10": 35, "r²SCAN": 37, "PBEsol": 35, "LDA": 36, "HSE06": 42}, "sound_speed_along_c_km_per_s": {"r²SCAN+rVV10": 6.38, "r²SCAN": 6.36, "PBEsol": 6.25, "LDA": 6.46, "HSE06": 6.35}, "gap_eV": {"r²SCAN+rVV10": 1.12, "r²SCAN": 1.17, "PBEsol": 0.64, "LDA": 0.72, "HSE06": 2.42}, "lattice_constants_A": {"r²SCAN+rVV10": [3.24, 5.217], "r²SCAN": [3.251, 5.233], "PBEsol": [3.244, 5.234], "LDA": [3.202, 5.173], "HSE06": [3.264, 5.241]}, "what_explains_them_in_r²SCAN+rVV10": {"c_over_a": 1.61, "mean_u": 0.3798, "least_and_most_buckling_of_a_column_A": [0.52, 0.64], "volume_per_cation_site_A3": 23.72, "density_g_per_cm3": 5.835, "by_element": {"Zn": {"coordination": 4.0, "bond_A": 1.968, "bader_charge_e": 1.29, "born_charge_11_33_e": [2.1, 2.14], "shift_against_O_pm_per_MV_per_cm": 0.31, "shift_against_O_pm_per_percent_of_strain": 1.35}, "Cd": {"coordination": 4.0, "bond_A": 2.164, "bader_charge_e": 1.21, "born_charge_11_33_e": [2.19, 2.26], "shift_against_O_pm_per_MV_per_cm": 0.39, "shift_against_O_pm_per_percent_of_strain": 2.35}, "O": {"coordination": 4.0, "bond_A": 1.972, "bader_charge_e": -1.29, "born_charge_11_33_e": [-2.1, -2.15]}}, "effective_polar_frequency_11_33_per_cm": [402, 380], "ions'_part_of_the_permittivity_33": {"linear": 5.14, "between fields of ±1 MV/cm": 5.14}, "with_the_ions_clamped": {"e33_C_per_m2": -0.68, "C33_GPa": 308}, "ions'_part_of_e33_C_per_m2": {"linear": 2.03, "between strains of ±0.5%": 2.03}}}}, "changes": {"from": "ZnO, stress-free", "the wurtzite phase's static permittivity along c": {"r²SCAN+rVV10": 0.17, "r²SCAN": 0.16, "PBEsol": 0.26, "LDA": 0.25, "HSE06": 0.11, "methods_agree_on_the_sign": "yes"}, "the wurtzite phase's e33, in C/m²": {"r²SCAN+rVV10": 0.01, "r²SCAN": 0.02, "PBEsol": 0.01, "LDA": 0.01, "HSE06": 0.01, "methods_agree_on_the_sign": "too close to tell"}, "the wurtzite phase's d33 with its plane clamped, in pm/V": {"r²SCAN+rVV10": 0.26, "r²SCAN": 0.24, "PBEsol": 0.23, "LDA": 0.23, "HSE06": 0.2, "methods_agree_on_the_sign": "yes"}, "the wurtzite phase's thickness coupling kt², in %": {"r²SCAN+rVV10": 0.3, "r²SCAN": 0.3, "PBEsol": 0.2, "LDA": 0.2, "HSE06": 0.3, "methods_agree_on_the_sign": "yes"}, "the wurtzite phase's C33, in GPa": {"r²SCAN+rVV10": -7, "r²SCAN": -6, "PBEsol": -6, "LDA": -7, "HSE06": -6, "methods_agree_on_the_sign": "yes"}}, "r²SCAN+rVV10_structure_of_the_wurtzite_phase": {"cell_A": [[9.721, 0.0, 0.0], [0.0, 11.225, 0.0], [0.0, 0.0, 10.434]], "fractional_positions": {"Zn": "0.9995 0.0011 0.9996; 0.1651 0.2515 0.9994; 0.0022 0.1673 0.2511; 0.1660 0.4185 0.2500; 0.9982 0.0003 0.5003; 0.1645 0.2553 0.5009; 0.0007 0.1667 0.7493; 0.1667 0.4177 0.7504; 0.9996 0.5000 0.0004; 0.1666 0.7480 0.9998; 0.0018 0.6663 0.2504; 0.1641 0.9145 0.2445; 0.9973 0.4994 0.5001; 0.1638 0.7460 0.4996; 0.0006 0.6656 0.7496; 0.1644 0.9149 0.7544; 0.3326 0.0005 0.0006; 0.5010 0.2503 0.9999; 0.3310 0.1702 0.2458; 0.4985 0.4131 0.2502; 0.5021 0.2537 0.5002; 0.3329 0.1694 0.7543; 0.4984 0.4163 0.7501; 0.3333 0.4998 0.0008; 0.4977 0.7498 0.9949; 0.3306 0.6662 0.2512; 0.4997 0.9190 0.2451; 0.3337 0.5000 0.4991; 0.5003 0.7475 0.5050; 0.3321 0.6660 0.7490; 0.5022 0.9170 0.7544; 0.6680 0.0012 0.0002; 0.8339 0.2490 0.0005; 0.6667 0.1665 0.2501; 0.8353 0.4121 0.2498; 0.6691 0.9998 0.4997; 0.8334 0.2481 0.4999; 0.6664 0.1669 0.7497; 0.8350 0.4146 0.7507; 0.6671 0.4972 0.9955; 0.8358 0.7519 0.9953; 0.8363 0.9209 0.2502; 0.6690 0.4963 0.5055; 0.8359 0.7521 0.5043; 0.6676 0.6661 0.7504; 0.8335 0.9185 0.7493", "Cd": "0.3328 0.0009 0.4984; 0.6672 0.6663 0.2502", "O": "0.0013 0.0034 0.1880; 0.1645 0.2533 0.1883; 0.0014 0.1669 0.4408; 0.1652 0.4206 0.4392; 0.0012 0.0001 0.6896; 0.1670 0.2510 0.6902; 0.0003 0.1670 0.9383; 0.1665 0.4177 0.9396; 0.9985 0.5000 0.1899; 0.1665 0.7480 0.1882; 0.9968 0.6645 0.4397; 0.1518 0.9080 0.4327; 0.9997 0.4994 0.6894; 0.1663 0.7501 0.6891; 0.0007 0.6653 0.9382; 0.1658 0.9155 0.9435; 0.3307 0.0024 0.1920; 0.5006 0.2478 0.1886; 0.3328 0.1837 0.4338; 0.5018 0.4197 0.4396; 0.3327 0.0005 0.7069; 0.4995 0.2498 0.6897; 0.3326 0.1680 0.9434; 0.4982 0.4161 0.9387; 0.3340 0.4997 0.1905; 0.4850 0.7560 0.1821; 0.3337 0.6672 0.4409; 0.5146 0.9077 0.4331; 0.3331 0.4997 0.6885; 0.4997 0.7506 0.6944; 0.3319 0.6650 0.9376; 0.5008 0.9183 0.9430; 0.6682 0.0006 0.1891; 0.8346 0.2464 0.1897; 0.6659 0.1664 0.4400; 0.8331 0.4141 0.4395; 0.6662 0.0004 0.6892; 0.8335 0.2488 0.6891; 0.6670 0.1673 0.9389; 0.8353 0.4149 0.9393; 0.6671 0.4840 0.1832; 0.8482 0.7589 0.1830; 0.6694 0.6641 0.4585; 0.8338 0.9163 0.4395; 0.6673 0.4982 0.6948; 0.8344 0.7510 0.6937; 0.6674 0.6662 0.9418; 0.8335 0.9189 0.9379"}}, "run_times": ["one phase's search with PET-MAD, and its r²SCAN+rVV10 relaxations in our DFT code, 2 runs (96 atoms): 98 to 119 s each on 8 vCPUs (AMD EPYC).", "r²SCAN+rVV10 relaxations and responses to fields and strains, for 1 phase, in our DFT code (96 atoms): 96 s on one H200.", "the phases relaxed again in r²SCAN, in our DFT code, with steps from PET-MAD (96 atoms): 35 s on 8 vCPUs (AMD EPYC).", "r²SCAN relaxations and responses to fields and strains, for 1 phase, in our DFT code (96 atoms): 67 s on one H200.", "the phases relaxed again in PBEsol, in our DFT code, with steps from PET-MAD (96 atoms): 39 s on 8 vCPUs (AMD EPYC).", "PBEsol relaxations and responses to fields and strains, for 1 phase, in our DFT code (96 atoms): 58 s on one H200.", "the phases relaxed again in LDA, in our DFT code, with steps from PET-MAD (96 atoms): 35 s on 8 vCPUs (AMD EPYC).", "LDA relaxations and responses to fields and strains, for 1 phase, in our DFT code (96 atoms): 54 s on one H200.", "HSE06 relaxations and responses to fields and strains, for 1 phase, in our DFT code (96 atoms): 188 s on one H200."]}